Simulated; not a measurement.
{"formula": "Na2Ag2Br5", "space_group": "Ima2", "property": "orbital make-up of the electronic states", "method": {"name": "r²SCAN+rVV10, with Löwdin's projections of the states", "program": "our DFT code", "known_error": "In our tests on 61 crystals, our DFT code and VASP agreed within 0.05 eV on a centre and 1 point on a share nine times in ten, but another choice of orbitals often changes a share by 10 to 60% of itself, and typically moves a centre by 0.1 eV, or by 0.3 for an early metal's d and 0.7 for a metal's p."}, "notes": ["Our DFT code projects the states on free atoms' orbitals, made orthogonal by Löwdin's method, and our own script averages over energy, so counts and shares are approximate.", "A shell's centre is the mean energy of the middle 80% of its filled states, over all its element's atoms, and its marks are the means around their 10% and 90% points. Its count includes its share of the bonds, so a formally empty shell has one too.", "Energies are from the Fermi level, and states are counted down to −12 eV, or −17 for Br 4p. A shell may have gaps between its marks, so its centre is a mean and needn't be a level. Weight in a distant band can pull a mark far out, and the centre too.", "Densities of states are of both spins, and are converged to about 5%, except beside narrow peaks and in dips. Those at the Fermi level are averaged over about 0.1 eV, so beside a steep edge they take in its tail.", "The rest of the states lies in shells that aren't named, such as most elements' outer s, or in no orbital, as between the atoms. Most metals' empty p shells aren't projected on, so their neighbours' counts and shares take in part of that weight.", "These states are calculated without spin–orbit coupling, which would split Br 4p."], "caution": "The crystal's structure or ground state is in some doubt; see the notes after the results.", "structure": {"cell": {"a": 17.629, "b": 7.57, "c": 7.563}, "sites": [["Na", "8c", 0.1076, 0.0543, 0], ["Ag", "4a", 0, 0, 0.4052], ["Ag", "4b", 0.25, 0.5988, 0.0534], ["Br", "4b", 0.25, 0.5834, 0.4005], ["Br", "8c", 0.0308, 0.7546, 0.6567], ["Br", "8c", 0.1454, 0.0962, 0.3823]], "relaxed_in": "r²SCAN+rVV10", "starting_structure": "a calculated one from the Alexandria database"}, "values": {"filled_shells": {"Ag 4d": {"electrons_per_atom": 9.8, "centre_eV": -2.84, "lower_mark_eV": -4.4, "upper_mark_eV": -0.8}, "Br 4p": {"electrons_per_atom": 5.6, "centre_eV": -2.23, "lower_mark_eV": -4.1, "upper_mark_eV": -0.7}}, "states_at_the_fermi_level_per_eV_per_atom": 0.36, "mean_states_per_eV_per_atom_in_ranges_from_the_fermi_level": {"−1.5 to 0 eV": 0.89, "−0.3 to 0 eV": 0.56, "0 to 0.3 eV": 0.31, "0 to 1.5 eV": 0.074}, "shares_at_the_fermi_level_percent": {"Br 4p": 68, "Ag 4d": 30, "the rest": 2}, "states_at_the_fermi_level_per_eV_per_atom_of_its_element": {"Ag 4d": 0.48, "Br 4p": 0.44}}, "ground_state": {"method": "r²SCAN+rVV10", "program": "our DFT code", "energy_above_hull_meV_per_atom": 65, "magnetic_order": "none"}, "notes_on_the_results": {"notes": ["Within 1.5 eV of the Fermi level the density of states, per eV and atom and averaged over about 0.1 eV, is highest (1.56) at the lower end of that range. Within 1.5 eV of the Fermi level it is lowest (0.000) at the upper end of that range.", "The remaining notes are on the crystal's structure and ground state.", "By the formula's charges, there are holes on its Ag or its anions, which r²SCAN+rVV10 may spread too far. So the real crystal may have moments or a gap, as most other salts with such holes do in our calculations."]}, "run_times": {"this_property": ["Our DFT code, r²SCAN+rVV10 single point with density of states (18 atoms, 5×5×5 k-mesh, 10×10×10 k-mesh for the density of states): 3.0 min on 16 vCPUs (Intel Xeon)."]}}